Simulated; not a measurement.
{"formula": "TiPd3", "space_group": "P6_3/mmc", "property": "cell", "units": {"volume": "Å³ per atom", "a": "Å", "c": "Å"}, "notes": ["A calculated cell leaves out zero-point and thermal expansion, unless its method names them.", "The starting structure is a calculated one from the Materials Project, with 16 atoms in the primitive cell.", "A method without structure_from relaxed the crystal itself. Its time sums all of its runs on this crystal, with any search of magnetic orders. A method with structure_from starts from that ground state, whose runs its time leaves out, and so does one with relaxed_again_from, which then relaxes the crystal by its own method. Runs on elements and free atoms, which many crystals share, are mostly left out too. Machines differ, so like runs' times can differ severalfold. K-points are counted before symmetry."], "calculated": {"learned potentials": [{"method": "MACE-MPA-0 (a learned potential that was trained on PBE), at its own relaxed structure and not DFT's", "program": "UPET 0.3.1; MACE 0.3.16; ASE 3.30", "calculation": "a look by learned potentials", "values": {"volume": 15.16}, "vCPU_hours": 0.31, "longest_run": "The learned potentials MACE-MPA-0, PET-MAD, PET-OMat and PET-OMATPES, relaxation in each (2 atoms): 41 s on 4 vCPUs (AMD EPYC)", "time_is_shared_with": ["PET-MAD", "PET-OMATPES", "PET-OMat"]}, {"method": "PET-MAD (a learned potential that was trained on r²SCAN), at its own relaxed structure and not DFT's", "program": "UPET 0.3.1; MACE 0.3.16; ASE 3.30", "calculation": "a look by learned potentials", "values": {"volume": 14.78}, "vCPU_hours": 0.31, "longest_run": "The learned potentials MACE-MPA-0, PET-MAD, PET-OMat and PET-OMATPES, relaxation in each (2 atoms): 41 s on 4 vCPUs (AMD EPYC)", "time_is_shared_with": ["PET-OMATPES", "PET-OMat", "MACE-MPA-0"]}, {"method": "PET-OMat (a learned potential that was trained on PBE), at its own relaxed structure and not DFT's", "program": "UPET 0.3.1; MACE 0.3.16; ASE 3.30", "calculation": "a look by learned potentials", "values": {"volume": 15.1}, "vCPU_hours": 0.31, "longest_run": "The learned potentials MACE-MPA-0, PET-MAD, PET-OMat and PET-OMATPES, relaxation in each (2 atoms): 41 s on 4 vCPUs (AMD EPYC)", "time_is_shared_with": ["PET-MAD", "PET-OMATPES", "MACE-MPA-0"]}, {"method": "PET-OMATPES (a learned potential that was trained on r²SCAN), at its own relaxed structure and not DFT's", "program": "UPET 0.3.1; MACE 0.3.16; ASE 3.30", "calculation": "a look by learned potentials", "values": {"volume": 14.78}, "vCPU_hours": 0.31, "longest_run": "The learned potentials MACE-MPA-0, PET-MAD, PET-OMat and PET-OMATPES, relaxation in each (2 atoms): 41 s on 4 vCPUs (AMD EPYC)", "time_is_shared_with": ["PET-MAD", "PET-OMat", "MACE-MPA-0"]}], "the local density approximation": [{"method": "LDA", "program": "our DFT code", "values": {"volume": 14.08, "a": 5.421, "c": 8.849}, "vCPU_hours": 0.16, "longest_run": "Our DFT code, LDA single point (16 atoms, 486 k-points): 15 s on 4 vCPUs (AMD EPYC)"}], "GGAs": [{"method": "AM05", "program": "VASP 6.6.1", "values": {"volume": 14.41, "a": 5.463, "c": 8.923}}, {"method": "BLYP", "program": "our DFT code", "values": {"volume": 15.91, "a": 5.645, "c": 9.224}, "vCPU_hours": 0.27, "longest_run": "Our DFT code, BLYP single point with band energies (16 atoms, 245 k-points, bands at 90 k-points): 34 s on 16 vCPUs (Intel Xeon)"}, {"method": "PBE", "program": "VASP 6.6.1", "values": {"volume": 15.12, "a": 5.551, "c": 9.066}}, {"method": "PBE", "program": "our DFT code", "values": {"volume": 15.12, "a": 5.551, "c": 9.065}, "vCPU_hours": 0.15, "longest_run": "Our DFT code, PBE single point (16 atoms, 486 k-points): 17 s on 4 vCPUs (AMD EPYC)"}, {"method": "PBEsol", "program": "our DFT code", "values": {"volume": 14.46, "a": 5.47, "c": 8.929}, "vCPU_hours": 0.24, "longest_run": "Our DFT code, PBEsol single point (16 atoms, 486 k-points): 27 s on 4 vCPUs (AMD EPYC)"}, {"method": "PBEsol", "program": "VASP 6.6.1", "values": {"volume": 14.47, "a": 5.47, "c": 8.933}}, {"method": "revPBE", "program": "our DFT code", "values": {"volume": 15.39, "a": 5.584, "c": 9.119}, "vCPU_hours": 0.29, "longest_run": "Our DFT code, revPBE single point with band energies (16 atoms, 245 k-points, bands at 95 k-points): 35 s on 16 vCPUs (Intel Xeon)"}, {"method": "RPBE", "program": "our DFT code", "values": {"volume": 15.5, "a": 5.597, "c": 9.14}, "vCPU_hours": 0.15, "longest_run": "Our DFT code, RPBE single point (16 atoms, 486 k-points): 16 s on 4 vCPUs (AMD EPYC)"}], "GGAs with dispersion forces": [{"method": "BEEF-vdW", "program": "VASP 6.6.1", "values": {"volume": 15.42, "a": 5.586, "c": 9.13}}, {"method": "optB86b-vdW", "program": "VASP 6.6.1", "values": {"volume": 14.76, "a": 5.506, "c": 8.993}}, {"method": "optB88-vdW", "program": "VASP 6.6.1", "values": {"volume": 15.05, "a": 5.542, "c": 9.055}}, {"method": "PBE+D3", "program": "our DFT code", "values": {"volume": 14.53, "a": 5.478, "c": 8.944}, "vCPU_hours": 0.21, "longest_run": "Our DFT code, PBE+D3 single point (16 atoms, 486 k-points): 26 s on 4 vCPUs (AMD EPYC)"}, {"method": "rev-vdW-DF2", "program": "VASP 6.6.1", "values": {"volume": 14.81, "a": 5.512, "c": 9.003}}, {"method": "revPBE+D3", "program": "our DFT code", "values": {"volume": 14.24, "a": 5.441, "c": 8.884}, "vCPU_hours": 0.25, "longest_run": "Our DFT code, revPBE+D3 relaxation (16 atoms, 245 k-points, 6 steps): 29 s on 16 vCPUs (Intel Xeon)"}, {"method": "rVV10", "program": "VASP 6.6.1", "values": {"volume": 15.45, "a": 5.591, "c": 9.135}}, {"method": "vdW-DF-cx", "program": "VASP 6.6.1", "values": {"volume": 14.54, "a": 5.48, "c": 8.95}}, {"method": "vdW-DF2", "program": "VASP 6.6.1", "values": {"volume": 16.45, "a": 5.711, "c": 9.321}}, {"method": "vdW-DF3-opt2", "program": "VASP 6.6.1", "values": {"volume": 14.75, "a": 5.505, "c": 8.992}}], "meta-GGAs": [{"method": "LAK", "program": "VASP 6.6.1", "values": {"volume": 15.66, "a": 5.617, "c": 9.174}}, {"method": "MS2", "program": "VASP 6.6.1", "values": {"volume": 14.57, "a": 5.483, "c": 8.952}}, {"method": "OFR2", "program": "VASP 6.6.1", "values": {"volume": 14.53, "a": 5.478, "c": 8.944}}, {"method": "revTPSS", "program": "VASP 6.6.1", "values": {"volume": 14.51, "a": 5.475, "c": 8.945}}, {"method": "r²SCAN", "program": "our DFT code", "values": {"volume": 14.76, "a": 5.506, "c": 8.993}, "vCPU_hours": 0.23, "longest_run": "Our DFT code, r²SCAN single point (16 atoms, 486 k-points): 30 s on 4 vCPUs (AMD EPYC)"}, {"method": "r²SCAN", "program": "VASP 6.6.1", "values": {"volume": 14.77, "a": 5.508, "c": 8.996}}, {"method": "r²SCAN", "program": "ABINIT 10.8.3", "values": {"volume": 14.88, "a": 5.52, "c": 9.02}}, {"method": "r²SCAN+D3", "program": "our DFT code", "values": {"volume": 14.5, "a": 5.474, "c": 8.94}, "vCPU_hours": 0.21, "longest_run": "Our DFT code, r²SCAN+D3 single point (16 atoms, 486 k-points): 20 s on 4 vCPUs (AMD EPYC)"}, {"method": "r²SCAN+D4", "program": "our DFT code", "values": {"volume": 14.66, "a": 5.493, "c": 8.973}, "vCPU_hours": 0.29, "longest_run": "Our DFT code, r²SCAN+D4 single point (16 atoms, 486 k-points): 37 s on 4 vCPUs (AMD EPYC)"}, {"method": "r²SCAN+rVV10", "program": "our DFT code", "values": {"volume": 14.59, "a": 5.485, "c": 8.96}, "vCPU_hours": 0.58, "longest_run": "Our DFT code, r²SCAN+rVV10 single point (16 atoms, 486 k-points): 35 s on 16 vCPUs (Intel Xeon)"}, {"method": "r²SCAN-L", "program": "VASP 6.6.1", "values": {"volume": 15.04, "a": 5.541, "c": 9.051}}, {"method": "SCAN", "program": "VASP 6.6.1", "values": {"volume": 14.57, "a": 5.485, "c": 8.95}}], "hybrid functionals": [{"method": "B3LYP", "program": "our DFT code", "values": {"volume": 15.36, "a": 5.583, "c": 9.104}, "vCPU_hours": 9.1, "longest_run": "Our DFT code, B3LYP relaxation (16 atoms, 75 k-points, 5 steps): 8.8 min on 16 vCPUs (AMD EPYC)"}, {"method": "HSE06", "program": "our DFT code", "values": {"volume": 14.67, "a": 5.496, "c": 8.971}, "vCPU_hours": 3.7, "longest_run": "Our DFT code, HSE06 relaxation (16 atoms, 75 k-points, 4 steps): 3.6 min on 16 vCPUs (AMD EPYC)"}, {"method": "HSE06", "program": "VASP 6.6.1", "values": {"volume": 14.68, "a": 5.498, "c": 8.974}}, {"method": "HSE06+D3", "program": "our DFT code", "values": {"volume": 13.96, "a": 5.407, "c": 8.824}, "vCPU_hours": 3.8, "longest_run": "Our DFT code, HSE06+D3 relaxation (16 atoms, 75 k-points, 5 steps): 4.2 min on 16 vCPUs (AMD EPYC)"}, {"method": "HSEsol", "program": "our DFT code", "values": {"volume": 14.26, "a": 5.445, "c": 8.888}, "vCPU_hours": 5.7, "longest_run": "Our DFT code, HSEsol relaxation (16 atoms, 75 k-points, 5 steps): 8.2 min on 16 vCPUs (Intel Xeon)"}, {"method": "PBE0", "program": "our DFT code", "values": {"volume": 14.67, "a": 5.497, "c": 8.97}, "vCPU_hours": 11, "longest_run": "Our DFT code, PBE0 single point (16 atoms, 75 k-points, spin-polarised): 12 min on 32 vCPUs (AMD EPYC)"}, {"method": "r²SCAN0", "program": "our DFT code", "values": {"volume": 14.48, "a": 5.473, "c": 8.93}, "vCPU_hours": 8.9, "longest_run": "Our DFT code, r²SCAN0 single point (16 atoms, 75 k-points, spin-polarised): 9.4 min on 32 vCPUs (AMD EPYC)"}, {"method": "r²SCANh", "program": "our DFT code", "values": {"volume": 14.64, "a": 5.493, "c": 8.962}, "vCPU_hours": 6.1, "longest_run": "Our DFT code, r²SCANh relaxation (16 atoms, 75 k-points, 6 steps): 8.2 min on 16 vCPUs (Intel Xeon)"}]}}